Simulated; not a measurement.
{"formula": "Tl2Zn3RuF12", "space_group": "R-3m", "property": "relaxed structure and formation energy", "method": {"name": "r²SCAN", "program": "our DFT code", "known_error": "On oxides and halides in our tests, it missed measured formation enthalpies by 0.07 eV per atom and volumes by 1% on average. Its competing phases and elements may have used any of our builds. Put on one zero, their energies agreed within 0.13 meV per atom in nine of ten, but about one magnetic run in fifty ended in another state."}, "notes": ["A learned potential took the relaxation's first steps, and DFT finished it. No distortion of lower symmetry was looked for, except any that an order of spins or orbitals brings, so the crystal may be unstable against one.", "The values with spin–orbit coupling rest on a further run, with no atom moved and the spins started along c. All the others leave it out. In our tests on six compounds, our DFT code and VASP differed by 0.01 eV per atom on average in the coupling's effect on the formation energy.", "The hull is built from a list of measured and predicted phases of these elements, in the same method. Most of those were relaxed by a learned potential and then loosely by DFT, which in a few left the potential's cell as it was.", "In our tests the cohesive energies of 22 transition metals missed by 0.4 eV per atom on average, and a compound carries its elements' errors in proportion.", "Without spin–orbit coupling, which lowers free atoms of Tl, Pb, Bi and Po, the cohesive energy is too high.", "A label such as F1 counts that element's sites, in the structure's order.", "The formation energy is relative to hcp Tl, hcp Zn, hcp Ru and F₂ molecules.", "Our list of phases has no other structure of this formula, so none was compared.", "The magnetic orders were compared without spin–orbit coupling, which is strong on Ru, and can change which is lowest.", "r²SCAN can choose the wrong magnetic order, or give one to a crystal that really has none."], "caution": "Some of these results are doubtful; see the notes after them.", "values": {"formation_energy_eV_per_atom": -2.284, "energy_above_hull_meV_per_atom": 45, "cohesive_energy_eV_per_atom": 3.7, "band_gap_eV": 0.74, "gap_is_direct": false, "least_direct_gap_eV": 0.79, "density_g_per_cm3": 5.48, "volume_Å3_per_atom": 15.73, "magnetic_order": "ferromagnetic", "kind_of_order_is_decided_in_this_method": false, "net_moment_μB_per_formula_unit": 2.0, "formation_energy_with_spin_orbit_eV_per_atom": -2.262, "band_gap_with_spin_orbit_eV": 0.65, "dimensions_of_bonding": 3, "is_polar": false, "nearest_neighbours_Å": {"Ru–F": 1.92, "Zn–F": 1.97, "Tl–F": 2.83}, "neighbours": {"Tl": "6 F (3 at 2.83 and 3 at 3.32 Å) [3 more F at 3.51 Å]", "Zn": "6 F (4 at 1.97 and 2 at 2.13 Å) [ZnF₆ octahedron, angles 84 to 96°]", "Ru": "6 F at 1.92 Å [RuF₆ octahedron, angles 87 to 93°]", "F1": "1 Ru at 1.92 Å and 1 Zn at 2.13 Å (Ru–F–Zn 136°)", "F2": "2 Zn at 1.97 Å (134° apart) and 2 Tl at 2.83 and 3.32 Å"}, "shortest_distances_of_other_pairs_Å": {"Tl–Tl": 3.54, "Zn–Zn": 3.62, "Zn–Ru": 3.75}, "lowest_mixture_of_other_formulas": [{"formula": "ZnF2", "space_group": "P4_2/mnm", "share_of_atoms": 0.5, "formation_energy_eV_per_atom": -2.591, "structure_is_from": "the Materials Project"}, {"formula": "Tl2RuF6", "space_group": "P-3m1", "share_of_atoms": 0.5, "formation_energy_eV_per_atom": -2.069, "structure_is_from": "OQMD"}], "energy_above_that_mixture_meV_per_atom": 45}, "structure": {"cell": {"a": 7.241, "c": 18.7}, "sites": [["Tl", "6c", 0, 0, 0.4054], ["Zn", "9d", 0.5, 0, 0.5], ["Ru", "3a", 0, 0, 0], ["F", "18h", 0.1289, 0.8711, 0.9442], ["F", "18h", 0.135, 0.865, 0.1896]], "relaxed_in": "r²SCAN", "before_relaxation": {"source": "a calculated one from the Alexandria database", "space_group": "R-3m", "cell": {"a": 7.354, "c": 19.257}, "sites": [["Tl", "6c", 0, 0, 0.4046], ["Zn", "9d", 0.5, 0, 0.5], ["Ru", "3a", 0, 0, 0], ["F", "18h", 0.1277, 0.8723, 0.9438], ["F", "18h", 0.1352, 0.8648, 0.1904]]}}, "notes_on_the_results": {"notes": ["Another state ties with parallel spins, which are shown by convention.", "Through its 6 F, Tl shares a face with 1 Tl, and edges with 6 Zn. Through its 6 F, Zn shares edges with 4 Tl, and corners with 4 Zn (Zn–F–Zn 134°) and 2 Ru. Through its 6 F, Ru shares corners with 6 Zn.", "The magnetic order is undecided, since the lowest states are too close to rank with confidence. The spins lie 7.2 Å or more apart and hardly couple, so they would be paramagnetic at all but the lowest temperatures.", "The gap depends on the order: in r²SCAN and on the same k-points, another state, with opposed spins and no net moment, has a gap that is 0.06 eV wider.", "The band gap is indirect, from the zone-boundary point k = (0.5, 0, 0.5) to the zone-boundary point k = (0, 0, 1.5). Both edges of the gap belong to the minority spin. The least direct gap within one spin lies at the zone-boundary point k = (0, 0, 1.5). Here k is in the reciprocal axes of the conventional cell.", "Without a U, the gap in r²SCAN of a compound with moments on an open d shell can be several times too narrow."]}, "run_times": {"relaxation_and_ground_state": ["The learned potential PET-MAD, first guess at the structure, which DFT may not use (18 atoms): 13 s on 4 vCPUs (AMD EPYC).", "Our DFT code, r²SCAN single point, 4 runs (18 atoms): from 12 s (50 k-points, light settings) to 22 s (50 k-points, spin-polarised) on 4 vCPUs (Intel Xeon), summing to 73 s.", "Our DFT code, r²SCAN single point, 4 runs (spin-polarised): from 6 s (36 atoms, 32 k-points, light settings) to 17 s (18 atoms, 200 k-points) on 16 vCPUs, summing to 39 s.", "Our DFT code, r²SCAN relaxation, 4 runs (spin-polarised): from 8 s (18 atoms, 4×4×4 k-mesh, 7 steps) to 26 s (36 atoms, 75 k-points, 2 steps) on 16 vCPUs, summing to 64 s.", "Our DFT code, r²SCAN single point with band energies, 2 runs (18 atoms, 150 k-points, spin-polarised): 8 s (bands at 62 k-points) and 9 s (bands at 41 k-points) on 16 vCPUs (AMD EPYC).", "Our DFT code, r²SCAN single point with band energies (18 atoms, 50 k-points, bands at 12 k-points, spin-polarised): 27 s on 4 vCPUs (Intel Xeon).", "Our DFT code, r²SCAN+SOC single point with band energies (18 atoms, 50 k-points, bands at 12 k-points): 31 s on 16 vCPUs (Intel Xeon).", "Together these used 48 vCPU-minutes."]}}